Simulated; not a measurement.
{"formula": "Cr3(PO4)2", "space_group": "P2_1/c", "property": "phonon spectrum", "method": {"name": "harmonic phonons by finite displacements in r²SCAN+U", "program": "The DFT code for the forces and phonopy 4.13 for the interpolation, with our own scripts for the force constants and sums", "known_error": "In our tests of r²SCAN on magnetic insulators, mostly with a U, the highest optical frequency at Γ, without any longitudinal shift, was typically 1% from the measured one and at worst 35% (17 crystals), and the entropy, which lacks the spins' part, up to 22% too low (4)."}, "notes": ["The force constants are from frozen waves at 8 distinct wavevectors, on a superlattice that is at least 9 Å across.", "Its magnetic state has less symmetry than its space group, as has any distortion that comes with it, which can split modes, and where it makes two kinds of one named point, the softer is listed.", "The LO–TO splitting is from Born charges and ε∞ found by perturbation theory with PBEsol+U, on the crystal as relaxed in PBEsol+U, with a U of 2.8 eV on Cr, so the longitudinal modes and the highest frequency are less sure than the rest.", "On a superlattice under 10 Å across the displacements may be off by 5% or more, since it has few of the long waves on which they rest.", "The sums over the modes are given whether or not the crystal survives to each temperature, and leave out anharmonicity, thermal expansion and the spins' part.", "An instability between the calculated wavevectors could be missed, as could a weak one to a uniform strain.", "The Debye temperature is that of a Debye spectrum with the same mean frequency, and can lie far from the usual one, which rests on the sound waves.", "The dispersion's lines are in the reciprocal axes of the conventional cell, and run from Γ up to the wave that doubles the primitive cell. A point with * is interpolated, which is least sure for the lowest branches, and can make a real mode imaginary. At ζ = 0 the longitudinal modes have their shift for that direction. On a superlattice under 10 Å across, a low mode with * can be off by half or more, as one was in our test of HfVGe.", "Wavevectors q are in the reciprocal axes of the conventional cell.", "The remaining notes are on the crystal's structure and ground state.", "In our tests on oxides, the gap in r²SCAN with a U missed measured ones by 0.5 eV on average, and was about as often too wide as too narrow.", "r²SCAN+U can choose the wrong magnetic order, or give one to a crystal that really has none."], "caution": "The crystal's structure or ground state is in some doubt; see the notes after the results.", "structure": {"cell": {"a": 4.97, "b": 9.514, "c": 8.099, "beta": 126.84}, "sites": [["Cr", "2a", 0, 0, 0], ["Cr", "4e", 0.2042, 0.1217, 0.6505], ["P", "4e", 0.3421, 0.6814, 0.3496], ["O", "4e", 0.0971, 0.5842, 0.1629], ["O", "4e", 0.2171, 0.6696, 0.817], ["O", "4e", 0.3124, 0.1768, 0.1141], ["O", "4e", 0.3835, 0.6154, 0.5397]], "relaxed_in": "r²SCAN+U (U = 1 eV on Cr)", "starting_structure": "a calculated one from the Materials Project"}, "values": {"has_imaginary_modes": false, "highest_frequency_cm-1": 1194, "optical_frequencies_at_gamma_cm-1": [74, 103, 107, 109, 125, 130, 135, 145, 155, 156, 157, 165, 180, 187, 192, 204, 206, 211, 214, 222, 230, 231, 239, 247, 267, 270, 274, 284, 284, 307, 325, 332, 341, 344, 350, 394, 396, 397, 402, 419, 421, 422, 439, 501, 519, 534, 538, 544, 553, 564, 564, 587, 590, 597, 605, 615, 628, 638, 646, 930, 931, 934, 935, 954, 956, 959, 967, 971, 981, 985, 1014, 1114, 1115, 1127, 1193], "frequencies_at_zone_boundary_cm-1": {"q = (0, 1/2, 0)": [49, 49, 67, 67, 102, 102, 123, 123, 127, 127, 138, 138, 164, 164, 175, 175, 192, 192, 199, 199, 211, 211, 225, 225, 236, 236, 246, 246, 271, 271, 304, 304, 305, 305, 341, 341, 359, 359, 393, 393, 401, 401, 422, 422, 432, 432, 510, 510, 538, 538, 547, 547, 564, 564, 589, 589, 604, 604, 632, 632, 654, 654, 931, 931, 935, 935, 956, 956, 964, 964, 976, 976, 1003, 1003, 1115, 1115, 1193, 1193], "q = (0, 0, 1/2)": [69, 69, 80, 80, 111, 111, 130, 130, 142, 142, 164, 164, 177, 177, 180, 180, 203, 203, 216, 216, 225, 226, 229, 230, 247, 247, 263, 263, 267, 267, 286, 286, 306, 306, 316, 317, 330, 330, 374, 375, 390, 391, 415, 416, 434, 434, 524, 525, 532, 532, 552, 553, 557, 557, 597, 597, 611, 611, 620, 621, 647, 648, 931, 932, 934, 934, 958, 959, 961, 961, 987, 987, 1050, 1050, 1120, 1121, 1152, 1153], "q = (0, 1/2, 1/2)": [76, 76, 95, 95, 116, 116, 118, 118, 140, 140, 164, 164, 180, 180, 183, 183, 202, 202, 206, 206, 220, 220, 230, 230, 248, 248, 255, 255, 275, 275, 278, 278, 297, 297, 334, 334, 336, 336, 372, 372, 388, 388, 416, 416, 436, 436, 527, 527, 530, 530, 552, 552, 555, 555, 600, 600, 602, 602, 630, 630, 646, 646, 931, 931, 934, 934, 959, 959, 962, 962, 988, 988, 1032, 1032, 1141, 1141, 1144, 1144], "q = (1/2, 0, 0)": [77, 87, 116, 126, 136, 137, 141, 152, 152, 157, 159, 160, 161, 171, 173, 194, 203, 208, 213, 214, 216, 217, 231, 234, 243, 245, 253, 258, 270, 273, 280, 284, 290, 304, 311, 314, 331, 346, 359, 364, 376, 396, 413, 414, 445, 454, 522, 530, 538, 538, 547, 549, 556, 564, 595, 603, 610, 613, 623, 623, 628, 648, 934, 936, 937, 941, 955, 961, 974, 981, 990, 991, 1034, 1046, 1123, 1125, 1132, 1134], "q = (1/2, 1/2, 1/2)": [81, 81, 87, 87, 109, 109, 139, 139, 149, 149, 154, 154, 161, 161, 176, 176, 193, 193, 198, 198, 214, 214, 236, 236, 239, 239, 251, 251, 280, 280, 287, 287, 302, 302, 333, 333, 345, 345, 386, 386, 396, 396, 414, 414, 440, 440, 527, 527, 541, 541, 549, 549, 556, 556, 604, 604, 606, 606, 623, 623, 631, 631, 936, 936, 938, 938, 958, 958, 970, 970, 1003, 1003, 1017, 1017, 1128, 1128, 1136, 1136], "q = (1/2, 0, 1/2)": [82, 82, 85, 86, 116, 116, 126, 126, 153, 153, 160, 161, 162, 163, 182, 182, 186, 186, 196, 197, 224, 224, 227, 227, 237, 237, 250, 250, 262, 263, 289, 289, 319, 319, 331, 332, 346, 347, 387, 388, 392, 393, 413, 413, 442, 442, 521, 521, 542, 542, 549, 549, 561, 561, 601, 601, 611, 611, 616, 617, 633, 633, 934, 935, 938, 939, 957, 957, 970, 970, 997, 998, 1027, 1027, 1122, 1122, 1140, 1140], "q = (1/2, 1/2, 0)": [82, 82, 122, 122, 132, 132, 143, 143, 156, 156, 159, 159, 166, 166, 187, 187, 199, 199, 207, 207, 223, 223, 236, 236, 244, 244, 262, 262, 272, 272, 280, 280, 297, 297, 318, 318, 337, 337, 356, 356, 386, 386, 412, 412, 451, 451, 528, 528, 539, 539, 544, 544, 561, 561, 602, 602, 607, 607, 624, 624, 640, 640, 934, 934, 940, 940, 959, 959, 968, 968, 1007, 1007, 1029, 1029, 1124, 1124, 1134, 1134]}, "dispersion_cm-1": {"(ζ, 0, 0)": {"ζ = 0": [0, 0, 0, 74, 103, 109, 111, 125, 130, 136, 145, 155, 156, 157, 165, 183, 187, 192, 204, 206, 211, 222, 230, 230, 231, 239, 247, 270, 272, 274, 284, 291, 307, 325, 332, 341, 344, 358, 394, 396, 397, 406, 421, 422, 430, 439, 501, 519, 534, 539, 544, 553, 563, 564, 590, 597, 605, 615, 615, 628, 638, 646, 931, 934, 935, 937, 956, 956, 959, 971, 981, 985, 1014, 1034, 1115, 1127, 1128, 1193], "ζ = 1/4*": [75, 82, 90, 92, 125, 131, 135, 136, 137, 143, 152, 157, 161, 166, 168, 177, 180, 194, 206, 209, 218, 222, 229, 232, 243, 244, 252, 258, 263, 268, 284, 288, 305, 320, 322, 333, 336, 350, 369, 371, 397, 398, 413, 425, 436, 441, 515, 527, 536, 540, 544, 547, 555, 568, 598, 599, 607, 613, 616, 627, 636, 645, 932, 935, 937, 939, 957, 958, 967, 972, 989, 993, 1031, 1033, 1120, 1122, 1131, 1164], "ζ = 1/2": [77, 87, 116, 126, 136, 137, 141, 152, 152, 157, 159, 160, 161, 171, 173, 194, 203, 208, 213, 214, 216, 217, 231, 234, 243, 245, 253, 258, 270, 273, 280, 284, 290, 304, 311, 314, 331, 346, 359, 364, 376, 396, 413, 414, 445, 454, 522, 530, 538, 538, 547, 549, 556, 564, 595, 603, 610, 613, 623, 623, 628, 648, 934, 936, 937, 941, 955, 961, 974, 981, 990, 991, 1034, 1046, 1123, 1125, 1132, 1134]}, "(0, ζ, 0)": {"ζ = 0": [0, 0, 0, 76, 106, 107, 109, 125, 130, 135, 148, 155, 156, 157, 165, 179, 187, 192, 204, 206, 214, 214, 222, 230, 231, 239, 247, 267, 270, 274, 284, 284, 313, 325, 332, 344, 350, 359, 394, 396, 397, 402, 419, 421, 431, 439, 501, 519, 534, 538, 544, 553, 564, 567, 587, 590, 597, 611, 628, 638, 646, 656, 930, 931, 935, 935, 954, 956, 965, 967, 971, 985, 987, 1014, 1115, 1115, 1187, 1193], "ζ = 1/4*": [25, 35, 57, 69, 93, 109, 116, 122, 131, 134, 146, 151, 158, 158, 165, 181, 192, 192, 200, 203, 209, 217, 219, 227, 236, 240, 245, 256, 264, 278, 288, 295, 311, 319, 334, 343, 355, 359, 393, 394, 399, 403, 417, 426, 428, 437, 504, 516, 535, 541, 542, 552, 564, 566, 587, 589, 599, 609, 629, 635, 650, 655, 930, 931, 935, 935, 955, 956, 965, 966, 973, 980, 994, 1011, 1115, 1115, 1190, 1194], "ζ = 1/2": [49, 49, 67, 67, 102, 102, 123, 123, 127, 127, 138, 138, 164, 164, 175, 175, 192, 192, 199, 199, 211, 211, 225, 225, 236, 236, 246, 246, 271, 271, 304, 304, 305, 305, 341, 341, 359, 359, 393, 393, 401, 401, 422, 422, 432, 432, 510, 510, 538, 538, 547, 547, 564, 564, 589, 589, 604, 604, 632, 632, 654, 654, 931, 931, 935, 935, 956, 956, 964, 964, 976, 976, 1003, 1003, 1115, 1115, 1193, 1193]}, "(0, 0, ζ)": {"ζ = 0": [0, 0, 0, 74, 103, 109, 119, 125, 130, 135, 145, 155, 156, 157, 165, 180, 187, 192, 204, 206, 211, 216, 222, 230, 231, 239, 247, 270, 271, 274, 284, 289, 307, 332, 335, 341, 344, 365, 394, 396, 397, 406, 421, 422, 426, 439, 501, 519, 534, 538, 547, 553, 563, 564, 590, 597, 600, 605, 615, 628, 638, 652, 930, 931, 934, 935, 956, 959, 966, 971, 981, 985, 1014, 1060, 1115, 1117, 1127, 1193], "ζ = 1/4*": [36, 38, 91, 98, 104, 108, 121, 130, 132, 143, 147, 158, 162, 173, 177, 185, 186, 198, 202, 207, 208, 213, 229, 231, 241, 246, 251, 264, 265, 277, 291, 292, 304, 314, 320, 336, 340, 359, 379, 390, 395, 397, 417, 418, 426, 437, 513, 521, 529, 544, 547, 550, 559, 563, 592, 599, 605, 612, 614, 626, 642, 650, 931, 932, 933, 934, 958, 959, 962, 966, 983, 986, 1029, 1059, 1116, 1125, 1127, 1180], "ζ = 1/2": [69, 69, 80, 80, 111, 111, 130, 130, 142, 142, 164, 164, 177, 177, 180, 180, 203, 203, 216, 216, 225, 226, 229, 230, 247, 247, 263, 263, 267, 267, 286, 286, 306, 306, 316, 317, 330, 330, 374, 375, 390, 391, 415, 416, 434, 434, 524, 525, 532, 532, 552, 553, 557, 557, 597, 597, 611, 611, 620, 621, 647, 648, 931, 932, 934, 934, 958, 959, 961, 961, 987, 987, 1050, 1050, 1120, 1121, 1152, 1153]}}, "density_of_states": {"bin_width_cm-1": 100, "percent_of_modes": [4, 19, 18, 12, 5, 12, 8, 0, 0, 12, 3, 5]}, "mean_frequency_cm-1": 469, "mean_frequency_by_element_cm-1": {"Cr": 223, "P": 638, "O": 519}, "debye_temperature_of_the_mean_frequency_K": 900, "widest_gap_cm-1": 274, "branch_groups": [{"branches": 46, "range_cm-1": [0, 454], "kinetic_energy_percent": {"O": 52, "Cr": 38}}, {"branches": 8, "range_cm-1": [501, 568], "kinetic_energy_percent": {"O": 80, "P": 16}}, {"branches": 8, "range_cm-1": [587, 656], "kinetic_energy_percent": {"O": 81, "P": 15}}, {"branches": 4, "range_cm-1": [930, 941], "kinetic_energy_percent": {"O": 94}}, {"branches": 8, "range_cm-1": [954, 1060], "kinetic_energy_percent": {"O": 62, "P": 38}}, {"branches": 4, "range_cm-1": [1114, 1194], "kinetic_energy_percent": {"O": 57, "P": 43}}], "zero_point_energy_meV_per_atom": 87.2, "vibrational_free_energy_meV_per_atom": {"50 K": 87, "100 K": 86, "200 K": 79, "298 K": 65, "600 K": -10, "1000 K": -160}, "vibrational_entropy_J_per_K_mol_atoms": {"50 K": 0.9, "100 K": 3.8, "200 K": 10.5, "298 K": 16.4, "600 K": 30.1, "1000 K": 41.7}, "isochoric_heat_capacity_J_per_K_mol_atoms": {"50 K": 2.2, "100 K": 6.7, "200 K": 12.9, "298 K": 16.7, "600 K": 21.8, "1000 K": 23.7}, "isochoric_specific_heat_at_298_K_J_per_g_K": 0.627, "mean_on_site_force_constant_N_per_m": {"Cr": 197, "P": 989, "O": 341}, "rms_displacement_along_one_axis_at_298_K_Å": {"Cr": 0.083, "P": 0.067, "O": 0.088}, "rms_displacement_along_one_axis_at_0_K_Å": {"Cr": 0.044, "P": 0.039, "O": 0.056}, "rms_displacement_by_axis_at_298_K_Å": {"Cr": {"a": 0.086, "b": 0.075, "c": 0.092}, "P": {"a": 0.07, "b": 0.066, "c": 0.068}, "O": {"a": 0.092, "b": 0.082, "c": 0.091}}}, "ground_state": {"method": "r²SCAN+U", "program": "dft", "energy_above_hull_meV_per_atom": 41, "magnetic_order": "antiferromagnetic"}, "notes_on_the_results": {"notes": ["The optical frequencies at Γ are without the shift of the longitudinal modes, which takes none above the highest.", "The zone's boundary is listed only where a wave doubles the cell. The softest mode there has 50% of its kinetic energy on Cr, 34% on O and 16% on P.", "The forces are those of its calculated antiferromagnetic order at 0 K.", "The remaining notes are on the crystal's structure and ground state.", "The crystal's relaxation moved far from the starting structure."]}, "run_times": {"this_property": ["r²SCAN+U single point, 354 runs (spin-polarised): from 44 s (52 atoms, 48 k-points) to 6.2 min (104 atoms, 24 k-points) on 16 vCPUs, summing to 14 h.", "PBEsol+U single point, 3 runs (52 atoms, spin-polarised): from 18 s (16 k-points) to 46 s (72 k-points) on 16 vCPUs (AMD EPYC), summing to 82 s.", "PBEsol+U search for the lowest filling of the orbitals (52 atoms, 6 k-points, spin-polarised, light settings): 41 s on 4 vCPUs (AMD EPYC).", "PBEsol+U relaxation (52 atoms, 16 k-points, spin-polarised, 6 steps): 36 s on 16 vCPUs (AMD EPYC).", "PBEsol+U single point with band energies, 3 runs (52 atoms, 72 k-points, spin-polarised): from 69 s (bands at 9 k-points) to 2.3 min (bands at 70 k-points) on 16 vCPUs (AMD EPYC), summing to 5.2 min.", "PBEsol+U DFPT permittivity and Born charges with their ground state (52 atoms, 24 k-points, 96-point k-mesh for the field's response in a reduced basis, spin-polarised): 12 min on 32 vCPUs (AMD EPYC).", "phonopy, phonon spectrum and thermal properties from given force constants (26 atoms): 17 s on 4 vCPUs (Intel Xeon).", "phonopy, phonon density of states from given force constants (26 atoms): 5 s on 4 vCPUs (Intel Xeon).", "phonopy, phonon dispersion from given force constants (26 atoms): 2 s on 4 vCPUs (Intel Xeon).", "Together these used 241 vCPU-hours."]}}